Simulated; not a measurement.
{"formula": "CaCr6S8", "space_group": "R-3", "property": "relaxed structure and formation energy", "method": {"name": "r²SCAN", "program": "dft", "known_error": "On magnetic metals in our tests, it missed measured formation enthalpies by 0.08 eV per atom and volumes by 2% on average. Its competing phases and elements may have used any of our builds. Put on one zero, their energies agreed within 0.13 meV per atom in nine of ten, but about one magnetic run in fifty ended in another state."}, "notes": ["A learned potential took the relaxation's first steps, and DFT finished it. No distortion of lower symmetry was looked for, except any that an order of spins or orbitals brings, so the crystal may be unstable against one.", "The hull is built from a list of measured and predicted phases of these elements, in the same method. Most of those were relaxed by a learned potential and then loosely by DFT, which in a few left the potential's cell as it was.", "In our tests the cohesive energies of 22 transition metals missed by 0.4 eV per atom on average, and a compound carries its elements' errors in proportion.", "A label such as S1 counts that element's sites, in the structure's order.", "The formation energy is relative to fcc Ca, antiferromagnetic bcc Cr and orthorhombic S₈.", "Our list of phases has no other structure of this formula, so none was compared.", "r²SCAN can give a metal moments that are too large, or that the real one lacks, and can choose the wrong order.", "r²SCAN's large moments on Cr made several metals' volumes over 5% too large in our tests.", "r²SCAN puts the magnetic metals Cr, Fe and Co too low in energy beside many of their compounds, so this crystal's energy above the hull may be too high."], "caution": "Some of these results are doubtful; see the notes after them.", "values": {"formation_energy_eV_per_atom": -1.104, "energy_above_hull_meV_per_atom": 58, "cohesive_energy_eV_per_atom": 4.21, "band_gap_eV": 0.0, "states_at_fermi_level_per_eV_per_atom": 0.09, "unenhanced_sommerfeld_coefficient_mJ_per_K2_per_mol_of_atoms": 0.2, "density_g_per_cm3": 3.68, "volume_Å3_per_atom": 18.31, "magnetic_order": "antiferromagnetic", "kind_of_order_is_decided_in_this_method": true, "net_moment_μB_per_formula_unit": 0.0, "dimensions_of_bonding": 3, "is_polar": false, "nearest_neighbours_Å": {"Cr–S": 2.33, "Ca–S": 2.77}, "neighbours": {"Ca": "8 S (2 at 2.77 and 6 at 3.16 Å, the nearest two 180° apart) [CaS₈ cube]", "Cr": "5 S at 2.33 to 2.45 Å and 5 Cr (4 at 2.93 and 1 at 2.98 Å) [CrS₅ square pyramid]", "S1": "3 Cr at 2.33 Å and 1 Ca at 2.77 Å", "S2": "4 Cr (2 at 2.39, 1 at 2.41 and 1 at 2.45 Å) and 1 Ca at 3.16 Å"}, "lowest_mixture_of_other_formulas": [{"formula": "Cr5S6", "space_group": "P-31c", "share_of_atoms": 0.856, "formation_energy_eV_per_atom": -0.976, "structure_is_from": "the Materials Project"}, {"formula": "CaS", "space_group": "Fm-3m", "share_of_atoms": 0.133, "formation_energy_eV_per_atom": -2.461, "structure_is_from": "the Materials Project"}, {"formula": "Cr", "share_of_atoms": 0.011}], "energy_above_that_mixture_meV_per_atom": 58}, "structure": {"cell": {"a": 9.244, "c": 11.136}, "sites": [["Ca", "3a", 0, 0, 0], ["Cr", "18f", 0.0195, 0.1922, 0.3927], ["S", "6c", 0, 0, 0.2485], ["S", "18f", 0.0184, 0.3895, 0.2517]], "relaxed_in": "r²SCAN", "before_relaxation": {"source": "a guess, made by putting other elements into another crystal's structure, and relaxing or resizing it with learned potentials", "space_group": "R-3", "cell": {"a": 8.842, "c": 11.025}, "sites": [["Ca", "3a", 0, 0, 0], ["Cr", "18f", 0.01, 0.1741, 0.4008], ["S", "6c", 0, 0, 0.2474], ["S", "18f", 0.0156, 0.3753, 0.2523]]}}, "notes_on_the_results": {"notes": ["The states at the Fermi level are averaged over about 0.1 eV. Its bands overlap so little that this average may be what gives it most of them, so they and the Sommerfeld coefficient are only rough.", "Through its 8 S, Ca shares edges with 6 Cr, and corners with 18 Cr. Through its 5 S, Cr shares edges with 1 Ca and 5 Cr, and corners with 3 Ca and 4 Cr (Cr–S–Cr 126 to 135°).", "In its magnetic order, a distortion strains the crystal by up to 1.1% and shifts atoms by up to 0.06 Å, which is averaged out in the structure that is given. Before that averaging, 1/3 of Cr has 5 S (1 at 2.35, 2 at 2.40 and 2 at 2.41 Å), 1/3 has 5 S at 2.33 to 2.48 Å and 1/3 has 5 S at 2.32 to 2.47 Å.", "Any gap is under 0.05 eV, as the valence and conduction bands touch or nearly do. They are at most 0.04 eV apart.", "Its bands, in r²SCAN, touch or overlap only slightly, and that functional can close a real gap."]}, "run_times": {"relaxation_and_ground_state": ["The learned potential PET-OMat, first guess at the structure, which DFT may not use (15 atoms): 8 s on 4 vCPUs (AMD EPYC).", "r²SCAN single point, 2 runs (15 atoms): 13 s (196 k-points, light settings) and 18 s (54 k-points, spin-polarised) on 4 vCPUs (AMD EPYC).", "r²SCAN single point, 34 runs (spin-polarised): from 7 s (15 atoms, 196 k-points, light settings) to 2.0 min (30 atoms, 210 k-points) on 16 vCPUs (AMD EPYC), summing to 15 min.", "r²SCAN relaxation, 13 runs (spin-polarised): from 9 s (30 atoms, 50 k-points, 2 steps) to 85 s (15 atoms, 81 k-points, 14 steps) on 16 vCPUs, summing to 10 min.", "r²SCAN single point, 3 runs (15 atoms, 196 k-points, spin-polarised, light settings): 1.7 to 7.8 min each on 16 vCPUs (AMD EPYC), summing to 16 min.", "r²SCAN single point with band energies, 2 runs (30 atoms, 210 k-points, spin-polarised): 1.9 min (bands at 14 k-points) and 3.7 min (bands at 246 k-points) on 16 vCPUs (AMD EPYC).", "Together these used 12 vCPU-hours."]}}